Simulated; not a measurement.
{"formula": "Ca4GeBr4", "space_group": "C2/m", "property": "electric field gradients and quadrupole couplings", "method": {"name": "r²SCAN+rVV10", "program": "dft", "known_error": "In our tests on 74 crystals, 83 quadrupole couplings of various elements lay typically 10% from the measured ones, and within 25% four times in five, though small ones can be far off."}, "notes": ["The gradients are for atoms at rest. Vzz is the tensor's principal value of largest size. A coupling is the size of eQVzz/h, for the isotope's tabulated quadrupole moment Q (Stone, IAEA, INDC(NDS)-0833, 2021). A site's number counts its element's sites in the structure's order."], "caution": "Some of these results are doubtful; see the notes after them.", "values": {"sites": {"Ca1": {"Vzz_1e21_V_per_m2": -3.64, "asymmetry": 0.1, "isotope": "43Ca", "quadrupole_coupling_size_MHz": 3.59, "highest_NQR_line_MHz": 0.768}, "Ca2": {"Vzz_1e21_V_per_m2": 3.08, "asymmetry": 0.86, "isotope": "43Ca", "quadrupole_coupling_size_MHz": 3.04, "highest_NQR_line_MHz": 0.599}, "Ge": {"Vzz_1e21_V_per_m2": 2.04, "asymmetry": 0.71, "isotope": "73Ge", "quadrupole_coupling_size_MHz": 9.66, "highest_NQR_line_MHz": 1.54}, "Br1": {"Vzz_1e21_V_per_m2": -6.34, "asymmetry": 0.61, "Vzz_axis": "towards a neighbouring Ca", "isotope": "79Br", "quadrupole_coupling_size_MHz": 47.4, "highest_NQR_line_MHz": 25.1}, "Br2": {"Vzz_1e21_V_per_m2": 3.7, "asymmetry": 0.13, "Vzz_axis": "towards a neighbouring Ca", "isotope": "79Br", "quadrupole_coupling_size_MHz": 27.6, "highest_NQR_line_MHz": 13.9}}}, "structure": {"cell": {"a": 14.178, "b": 4.286, "c": 10.214, "beta": 119.25}, "sites": [["Ca", "4i", 0.1865, 0, 0.2835], ["Ca", "4i", 0.4152, 0, 0.0985], ["Ge", "2a", 0, 0, 0], ["Br", "4i", 0.197, 0, 0.7966], ["Br", "4i", 0.3857, 0, 0.5834]], "relaxed_in": "r²SCAN+rVV10", "starting_structure": "a guess, made by putting other elements into another crystal's structure, and relaxing or resizing it with learned potentials"}, "ground_state": {"method": "r²SCAN+rVV10", "program": "dft", "energy_above_hull_meV_per_atom": 0, "magnetic_order": "none"}, "notes_on_the_results": {"notes": ["By Löwdin's projections, Br1's p orbital along the axis of Vzz holds 1.86 electrons, and the two across it 1.81 each on average; Br2's p orbital along the axis of Vzz holds 1.81 electrons, and the two across it 1.84 each on average. These counts move charge from anions to cations, so they compare only between sites with like neighbours, and to about 0.03 electron. In our tests an imbalance of under 0.2 electron followed the gradient poorly.", "Where the asymmetry is near 1, Vzz's sign and axis say little.", "The remaining notes are on the crystal's structure and ground state.", "At its size, the gap in r²SCAN+rVV10 is typically 20 to 40% too narrow, by our tests, and can be under half the real one."]}, "run_times": {"this_property": ["r²SCAN+rVV10 single point with electric field gradients (9 atoms, 144 k-points): 40 s on 4 vCPUs (Intel Xeon).", "r²SCAN+rVV10 single point (9 atoms, 144 k-points): 41 s on 4 vCPUs (Intel Xeon).", "Together these used 5.4 vCPU-minutes."]}}